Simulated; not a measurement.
{"subject": "Diffusion of one Hf adatom on TiN(111), with a full layer of NH in the places of the next N", "series": ["Adatoms on TiN(111), with a full layer of NH in the places of the next N, in which the adatom changes"], "substrate": "The cell has Ti₄₈H₁₂N₄₈O₁₂ and one adatom, in 10.35 × 10.35 Å at 120°, and is 25.9 Å high. The slab was cut from the bulk crystal, with 7 atomic layers, of which 4 are Ti. The lowest 3 are held at the bulk's places. A held layer of O covers its back. Its lattice constants are r²SCAN+rVV10's. The full, ordered layer is an idealised ending. The clean slab was relaxed in each semilocal method, also from one random shake, which found nothing lower by over 0.02 eV.", "method": {"r²SCAN+rVV10": "Plane-wave PAW in the DFT code, with a cutoff of 570 eV (the middle of a smooth one), 3 × 3 k-points centred on Γ, Gaussian smearing of 0.15 eV extrapolated to zero, and a dipole correction. Sites and saddles were run without spin, unless a test of each found a lower magnetic state. Each site and saddle is converged to 0.03 eV/Å on DFT's own forces, and each saddle's DFT curvature along its path is negative or nearly zero, unless a doubt says otherwise. Forces had an SCF tolerance of 1e-6 eV an atom, which is looser than the default. Each energy had the default, and the program's search for lower electronic states.", "rev-vdW-DF2": "Converged in the same way in the same cell, with a cutoff of 510 eV. Its points began at r²SCAN+rVV10's, and it had no search of its own for other sites or paths.", "RPBE": "Converged in the same way in the same cell, with a cutoff of 510 eV. Its points began at r²SCAN+rVV10's, and it had no search of its own for other sites or paths.", "search": "The learned potential PET-MAD-S v1.6.0, corrected to this case's 36 r²SCAN+rVV10 points, proposed the structures. From 6 unlike places it found 4 sites and traced 10 paths between sites. Exchange with the surface's atoms isn't covered. Every energy here is DFT's, but which sites a saddle joins, and the stability of each point in other directions, rest on that corrected potential. Two uncorrected potentials also relaxed starts on and between the surface's caps. DFT tried 1 proposal of theirs, which gave no site under the lowest until then.", "left_out": "The energies have no zero-point or thermal part, and no spin–orbit coupling. The cell is neutral, and the surface has no defects but those named."}, "known_errors": ["Against 87 measured barriers on flat faces, mostly of metals, r²SCAN+rVV10's median error is 26% (0.08 eV), more often too high than too low, which misses our mark of 20%. Between cases that share an adatom or a substrate and differ by over 0.1 eV, it has the right order in 169 of 186 pairs, with a mean error of 47% of the mean difference. The measurements have errors too, and those of different laboratories sometimes differ severalfold. Only 9 of them aren't on metals (Ge(001), Si(001), TiO2(110), graphene), and there the median error is 31% (0.09 eV), or 26% in PBEsol.", "Against 26 measured adsorption energies of metal atoms, nearly all on metals, r²SCAN+rVV10's median error is 26% (0.53 eV; always guessing the measured median gives 15%), and it binds too strongly in 21. That misses our mark of 10%.", "A harder search from other starts, begun on another potential, was made for 19 random cases of this sort (4 slower ones, on the less symmetric faces above all, had not ended, and may do worse). It changed 1 of 18 barriers by over 0.03 eV (+0.12 eV), and 3 more had a value in only one of the searches. Rearranged structures are only met by chance, and it met one over 0.1 eV below the usual search's lowest in 4 of those cases. In one its lowest site was 0.1 eV (3%) lower.", "Thicker or wider slabs of this sort weren't tried with an adatom."], "meanings": "An adsorption energy is from the clean slab and the free atom, and is negative where the atom binds. A barrier for hopping is the highest saddle on the lowest route that was found from the adatom's lowest site to a copy of it, less that site's energy. A structure counts as rearranged, and not as a site, if an atom of the slab has left its place, or if the adatom lies over 2 Å below where it would touch the slab from above (by covalent radii). Hydrogen isn't counted in that height, and at a site the hydrogens may have turned, and one may have left its atom, by up to 4.2 Å.", "doubts": ["Some of these results are doubtful; see the notes after them."], "energies_eV": {"barrier for hopping, in the easiest direction": {"r²SCAN+rVV10": 1.554, "rev-vdW-DF2": 1.493, "RPBE": 1.438}, "adsorption energy": {"r²SCAN+rVV10": -7.494, "rev-vdW-DF2": -7.423, "RPBE": -6.661}, "adsorption energy in the rearranged structure": {"r²SCAN+rVV10": -7.585}}, "agreement_between_methods": ["The barrier for hopping spans 0.116 eV among these 3 methods, or 8% of their mean size.", "The adsorption energy spans 0.833 eV among these 3 methods, or 12% of their mean size.", "They agree on the sign of each energy that more than one of them gives."], "rates_per_second": {"about": "At 25, 100, 250 and 400 °C, for crossing one copy of that saddle from the site that its barrier counts from, by transition-state theory with no tunnelling or recrossing. Every method takes r²SCAN+rVV10's prefactors, which treat the adatom alone, on a held slab, as a quantum harmonic oscillator. The prefactors haven't been checked against measurements, and an error of 0.1 eV in a barrier changes a rate 49-fold at 25 °C and 5.6-fold at 400 °C.", "hopping, in the easiest direction": {"prefactor": "5.1e12, 5.1e12, 5.0e12, 5.0e12 (from vibrations of 5.5, 5.8 and 7.2 THz at the site, and 6.2 and 7.5 THz across the saddle)", "r²SCAN+rVV10": "2.7e-14, 5.2e-9, 5.4e-3, 1.2e1", "rev-vdW-DF2": "3.0e-13, 3.5e-8, 2.1e-2, 3.3e1", "RPBE": "2.5e-12, 1.9e-7, 7.0e-2, 8.6e1", "fastest_over_slowest": "91, 37, 13, 7.4"}}, "routes_in_r²SCAN+rVV10": {"barrier for hopping, in the easiest direction": "Routes of this height span the whole plane. On the corrected potential one of them has 3 moves, of 0.3, 1.5 and 1.5 Å, and advances by (0.0, -3.0) Å."}, "sites_and_saddles_in_r²SCAN+rVV10": {"lowest site": {"nearest_neighbours_A": "1 H at 1.91, 1 N at 1.95, 2 N at 2.05, 2 H at 2.56, 2 Ti at 2.95, 1 Ti at 3.07", "height_over_the_clean_slab's_outermost_atom_A": 0.24, "most_displaced_atom_of_the_slab": "H, by 2.55 Å, with its neighbours 1 Hf at 1.91 Å", "adatom's_Bader_charge_e": 2.21, "adatom's_Hirshfeld_moment_muB": 0.0, "change_in_the_work_function_eV": 0.67, "atoms_around_the_adatom_A": "Hf 0.00 0.00 0.00; H 0.09 -0.16 1.90; N 0.77 -1.34 -1.19; N -1.75 0.11 -1.07; N 0.78 1.57 -1.07; H -2.53 0.13 -0.40; H 1.15 2.25 -0.40; Ti -0.96 -1.42 -2.40; Ti 1.71 0.12 -2.40; Ti -0.97 1.68 -2.37; H -1.81 -2.88 -0.24; H 3.40 0.13 -0.24; N -0.09 0.15 -3.55; N -1.81 -2.87 -1.26; N 3.39 0.14 -1.26; H -1.82 3.15 -0.23; N -1.81 3.13 -1.24; Ti 1.62 -2.81 -2.28"}, "saddle of the hop": {"energy_over_the_lowest_site_eV": 1.554, "nearest_neighbours_A": "1 N at 1.90, 1 H at 1.92, 1 N at 2.05, 1 N at 2.48, 1 H at 2.52, 1 Ti at 2.68", "height_over_the_clean_slab's_outermost_atom_A": 0.26, "most_displaced_atom_of_the_slab": "H, by 2.42 Å, with its neighbours 1 Hf at 1.92 Å", "adatom's_Bader_charge_e": 2.23, "adatom's_Hirshfeld_moment_muB": 0.0, "change_in_the_work_function_eV": 0.67, "adatom's_rough_share_of_the_motion_along_the_path": 0.73, "atoms_around_the_adatom_A": "Hf 0.00 0.00 0.00; N 1.26 0.62 -1.28; H 0.17 0.19 1.90; N -1.41 -0.95 -1.15; N -1.20 1.90 -1.05; H -2.17 -1.18 -0.50; Ti -0.56 0.62 -2.55; N 1.15 -2.27 -1.12; H -1.87 2.11 -0.31; H 1.36 -2.70 -0.22; Ti 2.09 -0.91 -2.31; Ti -0.51 -2.45 -2.33; N 0.34 -0.92 -3.57; H 1.23 3.49 -0.25; Ti 2.10 2.06 -2.35; H 3.81 -0.92 -0.25; N 1.24 3.56 -1.27; H -4.01 0.54 -0.25; Ti -3.15 -0.93 -2.41; N 3.81 -0.93 -1.26; N 0.35 2.08 -3.59; N -3.95 0.55 -1.27; H -1.40 -3.94 -0.24"}, "other site 1": {"energy_over_the_lowest_site_eV": 1.038, "nearest_neighbours_A": "1 H at 1.92, 1 N at 1.94, 1 N at 2.09, 1 N at 2.10, 2 H at 2.61, 1 Ti at 2.65", "height_over_the_clean_slab's_outermost_atom_A": 0.33, "most_displaced_atom_of_the_slab": "H, by 2.53 Å, with its neighbours 1 Hf at 1.92 Å", "adatom's_Bader_charge_e": 2.24, "adatom's_Hirshfeld_moment_muB": 0.0, "change_in_the_work_function_eV": 0.71, "atoms_around_the_adatom_A": "Hf 0.00 0.00 0.00; H -0.14 0.25 1.90; N -0.73 1.26 -1.28; N 1.77 -0.13 -1.11; N -0.78 -1.60 -1.11; H 2.48 -0.61 -0.54; H -0.71 -2.45 -0.54; Ti 0.13 -0.22 -2.64; H -3.39 -0.22 -0.31; H 1.88 2.82 -0.31; N 1.84 2.81 -1.33; N -3.35 -0.19 -1.33; Ti 0.10 2.78 -2.38; Ti -2.46 1.30 -2.38; H 1.87 -3.24 -0.32; Ti 2.72 1.32 -2.39; Ti -2.50 -1.69 -2.39; N 1.83 -3.17 -1.33; N 0.98 1.29 -3.65; N -1.61 -0.21 -3.65; Ti 2.72 -1.73 -2.46; Ti 0.14 -3.23 -2.46; N 0.99 -1.72 -3.68"}, "rearranged structure": {"energy_over_the_lowest_site_eV": -0.091, "nearest_neighbours_A": "1 H at 1.91, 1 H at 1.93, 2 N at 2.03, 1 N at 2.35, 1 H at 2.42, 1 Ti at 2.92, 1 H at 3.02, 2 Ti at 3.10", "height_over_the_clean_slab's_outermost_atom_A": 0.34, "most_displaced_atom_of_the_slab": "H, by 2.97 Å, with its neighbours 1 H at 1.89, 1 Hf at 1.93 Å", "adatom's_Bader_charge_e": 2.29, "adatom's_Hirshfeld_moment_muB": 0.0, "change_in_the_work_function_eV": 1.7, "atoms_around_the_adatom_A": "Hf 0.00 0.00 0.00; H 1.47 0.00 1.22; H -1.45 0.00 1.28; N 0.54 1.45 -1.31; N 0.54 -1.45 -1.31; N -1.97 0.00 -1.29; H -2.39 0.00 -0.35; Ti 1.45 0.00 -2.54; H 3.00 0.00 -0.36; Ti -1.17 1.52 -2.44; Ti -1.17 -1.52 -2.44; N 3.15 0.00 -1.37; H -2.04 2.96 -0.34; H -2.04 -2.96 -0.34; N -0.33 0.00 -3.68; N -2.05 2.99 -1.35; N -2.05 -2.99 -1.35; Ti 1.38 2.92 -2.35; Ti 1.38 -2.93 -2.35"}}, "clean_surface": {"work_function_eV": {"r²SCAN+rVV10": 2.51, "rev-vdW-DF2": 2.86, "RPBE": 2.53}, "top_layer's_d_band_centre_from_the_Fermi_level_eV": {"r²SCAN+rVV10": {"Ti": 1.07}}}, "free_atom": {"moment_muB": {"r²SCAN+rVV10": 2.0, "rev-vdW-DF2": 2.0, "RPBE": 2.0}}, "notes_on_the_results": {"doubts": ["The search met a structure in which the atom has gone beneath the surface, or displaced or reacted with its atoms, and which is 0.09 eV lower in r²SCAN+rVV10. So any barriers are those of a metastable adatom, and the barrier to that structure, which wasn't calculated, may be lower.", "At the lowest site one N–H bond has gone from 1.01 to 3.38 Å, with that H 1.91 Å from the adatom. So the adsorption energy includes a partial or whole reaction with the surface, and a hop may break and remake such bonds. Routes on which the atom carries that H away weren't counted, and may be far easier."]}, "run_times": ["r²SCAN+rVV10 relaxation of a clean slab (120 atoms): 717 s on 16 vCPUs (AMD EPYC).", "search for sites and paths on the learned potential PET-MAD-S v1.6.0 (121 atoms): 954 s on 8 vCPUs (AMD EPYC).", "r²SCAN+rVV10 single points that steer the search in the DFT code, 9 runs (121 atoms): 69 to 846 s each on 16 vCPUs (AMD EPYC, AMD EPYC 9755, Intel Xeon).", "search for sites and paths on the learned potential PET-MAD-S v1.6.0, corrected to the DFT points so far, 6 runs (121 atoms): 1,126 to 2,353 s each on 8 vCPUs (AMD EPYC).", "r²SCAN+rVV10 points that settle a minimum, and its search for lower states, in the DFT code, 3 runs (121 atoms): 678 to 812 s each on 16 vCPUs (AMD EPYC).", "r²SCAN+rVV10 points that settle a saddle, and its search for lower states, in the DFT code, 3 runs (121 atoms): 160 to 5,123 s each on 16 vCPUs (AMD EPYC, Intel Xeon).", "search for sites between the caps, on the learned potential PET-MAD-S v1.6.0 (121 atoms): 116 s on 16 vCPUs (AMD EPYC).", "search for sites between the caps, on the learned potential PET-OMAD-S v1.0.0 (121 atoms): 66 s on 16 vCPUs (AMD EPYC).", "r²SCAN+rVV10 single point of a clean slab, with the search for lower states, in the DFT code (120 atoms): 526 s on 16 vCPUs (AMD EPYC).", "r²SCAN+rVV10 states of a free atom in the DFT code (1 atoms): 61 s on 8 vCPUs (AMD EPYC).", "r²SCAN+rVV10 single points for the adatom's vibrations in the DFT code, 2 runs (121 atoms): 611 to 1,142 s each on 16 vCPUs (Intel Xeon).", "rev-vdW-DF2 relaxation of a clean slab, 2 runs (120 atoms): 29 to 290 s each on 16 vCPUs (AMD EPYC).", "rev-vdW-DF2 single point of a clean slab, with the search for lower states, in the DFT code (120 atoms): 359 s on 16 vCPUs (AMD EPYC).", "rev-vdW-DF2 states of a free atom in the DFT code (1 atoms): 42 s on 8 vCPUs (AMD EPYC).", "rev-vdW-DF2 points that settle a minimum, and its search for lower states, in the DFT code (121 atoms): 1,329 s on 16 vCPUs (Intel Xeon).", "rev-vdW-DF2 points that settle a saddle, and its search for lower states, in the DFT code (121 atoms): 521 s on 16 vCPUs (Intel Xeon).", "RPBE relaxation of a clean slab, 2 runs (120 atoms): 26 to 281 s each on 16 vCPUs (AMD EPYC).", "RPBE single point of a clean slab, with the search for lower states, in the DFT code (120 atoms): 257 s on 16 vCPUs (AMD EPYC).", "RPBE states of a free atom in the DFT code (1 atoms): 24 s on 8 vCPUs (AMD EPYC).", "RPBE points that settle a minimum, and its search for lower states, in the DFT code (121 atoms): 678 s on 16 vCPUs (Intel Xeon).", "RPBE points that settle a saddle, and its search for lower states, in the DFT code (121 atoms): 474 s on 16 vCPUs (Intel Xeon)."]}